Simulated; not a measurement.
{"formula": "IrTaO4", "space_group": "I4_1md", "property": "point defect", "of": {"defect": "O vacancy", "site": ["O", "8b", 0, 0.2054, 0.2591]}, "method": {"name": "r²SCAN supercell at one k-point, searched from several starting structures in PBEsol, corrected for its size, and set against HSE06's band edges", "program": "VASP 6.6.1, with our DFT code for the band edges and the permittivity, and pydefect 0.10.1 for the correction", "known_error": "Seven anion vacancies' levels were 0.6 eV from measured ones on average; formation energies were 0.5 eV off for Schottky and Frenkel pairs, nearly all in halides, and a like calculation of neutral oxygen vacancies was 0.8 eV off."}, "notes": ["Charges from +2 to −2 were calculated, in a supercell of 72 atoms whose images lie 9.6 Å apart. There, at one mean-value k-point, away from Γ, VASP relaxed eleven defect structures with PBEsol, and then, with r²SCAN, the best at each charge that the defect held. A relaxation stops, often at its first step in the second functional, once it is predicted to gain under 4 meV more in the first or 8 meV in the second, and that gain is counted. One that runs out of steps may have up to 50 meV left. The size correction (after Kumagai and Oba) uses a static permittivity of 19 to 25 by axis. Of two sites it is on the one that is lowest at a charge of +2, by 0.09 eV in PBEsol. Its other charges were started only there, and on another site its levels may differ.", "The band edges are HSE06's, by our DFT code, 2.5 eV apart. Aligned by the mean electrostatic potential, HSE06's valence-band top lies 0.74 eV below r²SCAN's, and its conduction-band bottom 0.39 eV above r²SCAN's, whose gap is 1.37 eV with the supercell's settings. These values leave out spin–orbit coupling, which narrows the ground state's gap by 0.15 eV. Unless it is said below, a deep level stays put while those edges move, so its depth changes by that edge's shift.", "The remaining notes are on the crystal's structure and ground state.", "In our tests on compounds of Rh, Ir, Pd, Pt or Au with oxygen or a halogen, the gap in r²SCAN was typically 30 to 50% narrower than HSE06's, which may itself be too wide.", "With spin–orbit coupling a gap in r²SCAN is usually too narrow, so it needn't be nearer the real one than the gap without."], "caution": "Some of these results are doubtful; see the notes after them.", "structure": {"cell": {"a": 6.756, "c": 5.97}, "sites": [["Ir", "4a", 0, 0, 0], ["Ta", "4a", 0, 0, 0.4809], ["O", "8b", 0, 0.1978, 0.7387], ["O", "8b", 0, 0.2054, 0.2591]], "relaxed_in": "r²SCAN", "starting_structure": "a calculated one from the Alexandria database"}, "values": {"stable_charges": null, "transition_levels": null, "formation_energy_with_fermi_level_at_valence_band_top_eV": null, "formation_energy_with_fermi_level_in_mid_gap_eV": null}, "ground_state": {"method": "r²SCAN", "program": "our DFT code", "energy_above_hull_meV_per_atom": 95, "magnetic_order": "none"}, "notes_on_the_results": {"notes": ["The defect's levels aren't settled, since the perfect crystal itself gains by the distortion that the defect sets off.", "What follows is what came out all the same, and none of it is settled. Started from the distortion around one of the defect's states, the perfect supercell falls by 0.11 eV in PBEsol, and each state's energy may hold a gain of that kind. As the Fermi level rises through the gap, the defect's charge goes from 0 to −1, then −2. (0/−1) lies 1.10 eV above the valence-band top and 1.40 eV below the conduction-band bottom. (−1/−2) lies 1.67 eV above the valence-band top and 0.83 eV below the conduction-band bottom.", "At a charge of 0, its nearest Ta (at first 1.92 Å away) moves about 0.2 Å inwards, and its 2 nearest Ir (at first 1.99 to 2.08 Å away) move by 0.2 to 0.5 Å inwards. At a charge of −1, with one unpaired electron and 83% of the atoms' spin on two Ir, its nearest Ta (at first 1.92 Å away) moves about 0.25 Å inwards, and its 2 nearest Ir (at first 1.99 to 2.08 Å away) move by 0.2 to 0.5 Å inwards. At a charge of −2, its nearest Ta (at first 1.92 Å away) moves about 0.4 Å inwards, and its 2 nearest Ir (at first 1.99 to 2.08 Å away) move by up to 0.4 Å inwards.", "Formation energy, not settled: 2.41 eV with the Fermi level in mid-gap (2.56 eV at the valence-band top and 0.34 eV at the conduction-band bottom), under the conditions of growth that favour the defect most, with a chemical potential, counted from the element at 0 K, of −1.42 eV for O, in equilibrium with elemental Ir and solid IrO₂ from the Materials Project. These energies put the crystal 95 meV per atom above its competing phases of other formulas, so it is taken as level with them, which narrows the chemical potentials' range or fixes them.", "At a charge of 0 the defect can capture an electron from the conduction-band bottom, which frees 1.40 eV. Its luminescence isn't settled, since its levels aren't, so these numbers are only for information. The atoms then move, by 2.7 amu^½ Å in mass-weighted distance, and give 0.52 eV to phonons, so the emission peaks at 0.88 eV. Of that relaxation, 0.17 eV is the correction for the cell's size, mostly for the ions' polarisation beyond it. The motion and its forces are only those within the cell. By the forces that set off that motion, the phonons' mean energy is 45 meV, and so the Huang–Rhys factor is 12. That makes the band 0.36 eV wide at half its height in the cold, and 0.43 eV at 300 K. The two states' parabolas cross 0.37 eV up, which is the classical barrier to capture without light. Any error in HSE06's gap passes into these energies."]}, "run_times": {"this_property": ["Our DFT code, r²SCAN single point (12 atoms, 4×4×4 k-mesh): 7 s on 4 vCPUs (Intel Xeon).", "Our DFT code, HSE06 single point with band energies (12 atoms, 5×5×5 k-mesh, bands at 3 k-points): 36 s on 16 vCPUs (AMD EPYC).", "Our DFT code, r²SCAN single point with band energies (12 atoms, 5×5×5 k-mesh, bands at 4 k-points): 13 s on 4 vCPUs (Intel Xeon).", "Our DFT code, r²SCAN DFPT Γ-point phonons, permittivity and Born charges with their ground state (12 atoms, 192 k-points, further k-points of its own for the field's response): 47 s on 16 vCPUs (AMD EPYC).", "pydefect, finite-size charge corrections, 17 runs: 2 to 4 s each on 4 vCPUs, summing to 42 s.", "Its runs, timed or not, include those on the perfect crystal, and any on an element, but not those behind its hull of competing phases."]}}